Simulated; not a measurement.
{"formula": "RbLi6TaO6", "space_group": "R-3m", "property": "spin–orbit splittings at the band edges", "method": {"name": "r²SCAN with spin–orbit coupling", "program": "dft", "known_error": "In our tests on 11 semiconductors with no atom heavier than tellurium, r²SCAN's split-off energies were typically 5% under the measured ones (in Carrier and Wei, arXiv:cond-mat/0403409), while its gaps are usually too narrow, and its spin splittings have had only one test against measurement (Sakano et al., arXiv:1205.3005)."}, "notes": ["The bands, and so the gap, were made self-consistent with spin–orbit coupling, with no atom moved.", "The crystal has an inversion, which with time reversal keeps every level twofold, so no band's spins are split.", "Coordinates of k are in the reciprocal axes of the conventional cell.", "The remaining notes are on the crystal's structure and ground state.", "In a wide-gap oxide of Ti, V, Nb, Ta, Mo or W, the gap in r²SCAN is typically 0 to 15% below the measured edge of absorption, by our tests."], "structure": {"cell": {"a": 8.238, "c": 7.244}, "sites": [["Rb", "3a", 0, 0, 0], ["Li", "18g", 0.3433, 0, 0.5], ["Ta", "3b", 0, 0, 0.5], ["O", "18h", 0.1183, 0.8817, 0.652]], "relaxed_in": "r²SCAN", "starting_structure": "a calculated one, made by putting other elements into a structure from the Materials Project or the Crystallography Open Database and relaxing it with the learned potential PET-OMat"}, "values": {"r²SCAN_gap_without_the_coupling_eV": 4.98, "r²SCAN_gap_with_the_coupling_eV": 4.9, "valence_top_at": "Γ", "conduction_bottom_at": "zone-boundary point k = (0.5, 0.5, 0)", "valence_spin_splitting_meV": 0, "valence_spin_splitting_coefficient_α_eV_Å": 0, "conduction_spin_splitting_meV": 0, "conduction_spin_splitting_coefficient_α_eV_Å": 0}, "ground_state": {"method": "r²SCAN", "program": "dft", "energy_above_hull_meV_per_atom": 0, "magnetic_order": "none"}, "notes_on_the_results": {"notes": ["Without the coupling, neither edge is a threefold level that lies clear of the other bands, so no split-off energy is given."]}, "run_times": {"this_property": ["r²SCAN+SOC single point with band energies (14 atoms, 80 k-points, with a search for the band edges over many further k-points): 15 s on 16 vCPUs (Intel Xeon)."]}}